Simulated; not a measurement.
{"formula": "Ce7BBr12", "space_group": "R-3", "property": "magnetic ground state among collinear orders", "method": {"name": "r²SCAN+U (U = 1 eV on Ce)", "program": "dft", "known_error": "On oxides and halides of Ce and uranium we have tested it on only two measured magnets, which are too few to give its error."}, "notes": ["The moments are spins alone, and a site's is that within a sphere whose radius is about 0.4 of its atom's shortest bond.", "A label such as Ce1 counts that element's sites, in the structure's order.", "The electrons with a U may settle in several states, and this is the lowest that a search found in this cell. The moment on Ce is the spin alone, without the orbital moment, which opposes the spin and is usually larger.", "In our tests on UO₂, CeO₂ and CeF₃, the gap in r²SCAN+U was about 1 to 3 eV too narrow (against the measured gaps in Chen and Kaltsoyannis, J. Phys. Chem. C 126, 11426, 2022; Lukens et al., Chemical Science, 2023; and Itoh et al., Journal of Luminescence, 2009)."], "caution": "Some of these results are doubtful; see the notes after them.", "values": {"magnetic_order": "antiferromagnetic", "kind_of_order_is_decided_in_this_method": true, "net_moment_μB_per_formula_unit": 0.0, "site_moments_μB": {"Ce1": [1.39, -1.39], "Ce2": [1.13, -1.13], "B": [0.26, -0.26]}}, "structure": {"cell": {"a": 15.163, "c": 10.366}, "sites": [["Ce", "3a", 0, 0, 0], ["Ce", "18f", 0.0419, 0.1619, 0.3507], ["B", "3b", 0, 0, 0.5], ["Br", "18f", 0.0212, 0.5847, 0.1615], ["Br", "18f", 0.0484, 0.1832, 0.8366]], "relaxed_in": "r²SCAN+U (U = 1 eV on Ce)", "starting_structure": "a calculated one from the Alexandria database"}, "ground_state": {"method": "r²SCAN+U", "program": "dft", "energy_above_hull_meV_per_atom": 0}, "notes_on_the_results": {"notes": ["By their coarse meshes of k-points, the list's energies can be several meV off.", "Spins are parallel out to 4.25 Å, and opposed in 2/3 of the Ce2–Ce2 pairs at 4.67 Å and in none at 5.39 Å. The pairs that Br bridges at over 140° are Ce–Br–Ce at 6.19 Å (176°), 2/3 opposed.", "This is the lowest state found from 19 collinear starts. The list's distances and energies, per Ce, are from rougher runs with fewer k-points, on the structure relaxed from parallel spins. With the full k-points, and relaxed only where that promised a gain, this state lies 2.7 meV per Ce below parallel spins. Relaxing this order promised next to no gain, so its structure is the one to which the parallel start relaxed. The list leaves out further states, from +16.3 up."]}}